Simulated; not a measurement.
{"formula": "KVOF3", "space_group": "Pnma", "property": "effective masses", "method": {"name": "r²SCAN+U without spin–orbit coupling or phonons, as the bare bands' conductivity masses, averaged over each edge's carriers at 300 K", "program": "The DFT code and BoltzTraP2 26.3.1"}, "notes": ["A carrier's mass is the harmonic mean over directions.", "The distance to the next band is the least at one k-point, among the states within 0.1 eV of the edge.", "The moments are held in their order, which a real crystal may have lost at 300 K. Another order, even of nearly the same energy, can halve or double a heavy mass.", "Values are capped at 50 mₑ. A heavier mass is only rough, and the interpolation's noise can make it far too light.", "These masses can depend strongly on the U, and with the same U two codes differed by a quarter in one of our tests. Real carriers in such a crystal may hop as small polarons, which are left out.", "Coordinates of k are in the reciprocal axes of the conventional cell.", "The remaining notes are on the crystal's structure and ground state.", "In our tests on five chlorides and bromides, the gap in r²SCAN with a U was up to 1.5 eV too narrow. We have tested no fluoride, whose gap may be several eV too narrow.", "r²SCAN+U can choose the wrong magnetic order, or give one to a crystal that really has none.", "A U can give moments to a compound with one d electron that really has none, as it does the metal SrVO₃, and VO₂, whose ions really pair."], "caution": "Some of these results are doubtful; see the notes after them.", "structure": {"cell": {"a": 7.185, "b": 7.531, "c": 13.127}, "sites": [["K", "4c", 0.0895, 0.25, 0.1036], ["K", "4c", 0.3259, 0.25, 0.6419], ["V", "8d", 0.135, 0.0038, 0.3953], ["O", "8d", 0.1217, 0.038, 0.2755], ["F", "4c", 0.2, 0.25, 0.4385], ["F", "4c", 0.4304, 0.25, 0.8911], ["F", "8d", 0.1159, 0.0541, 0.9185], ["F", "8d", 0.1229, 0.5372, 0.5615]], "relaxed_in": "r²SCAN+U (U = 1 eV on V)", "starting_structure": "a calculated one from the Materials Project"}, "values": {"electron_mass_mₑ": 16, "electron_masses_by_direction_mₑ": {"along b": 5.2, "along c": "over 50", "along a": "over 50"}, "electron_density_of_states_mass_mₑ": 25, "effective_density_of_conduction_states_at_300_K_per_cm3": 3.1e+21, "conduction_bottom_at": "zone-boundary point k = (0, 0.5, 0.5)", "distance_to_the_next_conduction_band_of_its_spin_eV": 0.0, "hole_mass_mₑ": "over 50", "hole_masses_by_direction_mₑ": {"along a": "over 50", "along b": "over 50", "along c": "over 50"}, "hole_density_of_states_mass_mₑ": 34, "effective_density_of_valence_states_at_300_K_per_cm3": 5e+21, "valence_top_at": "zone-boundary point k = (0, 0.5, 0.5)", "distance_to_the_next_valence_band_of_its_spin_eV": 0.0}, "ground_state": {"method": "r²SCAN+U", "program": "dft", "energy_above_hull_meV_per_atom": 0, "magnetic_order": "antiferromagnetic"}, "notes_on_the_results": {"notes": ["Electrons, whose edge lies at the zone-boundary point k = (0, 0.5, 0.5): 5.23 mₑ along b, 1000 along c and 1300 along a, with a harmonic mean of 15.5. Their density-of-states mass, with all bands and valleys, is 24.6 mₑ. At the edge's own wavevector, the next band of its spin lies 0.01 eV higher. Among the states within 0.1 eV of the edge, that vertical distance falls to zero.", "Holes, whose edge lies at the zone-boundary point k = (0, 0.5, 0.5): 190 mₑ along a, 240 along b and over 48000 along c, with a harmonic mean of 320. Their density-of-states mass, with all bands and valleys, is 34.1 mₑ. Two bands of one spin meet at the edge, to within 5 meV.", "The gap of these bands, 2.54 eV, is well under HSE06's, 4.37, but HSE06 can overstate the gaps of such compounds, so either may be the nearer."], "on_the_method": {"known_error": "We have no test on magnets or on bands as narrow as its electrons' and holes', whose masses depend strongly on the functional and the U, and whose real carriers often hop as small polarons."}}, "run_times": {"this_property": ["r²SCAN+U single point with band energies, 5 runs (48 atoms, 72 k-points, spin-polarised): from 38 s (bands at 1 k-point) to 3.8 min (bands at 320 k-points) on 16 vCPUs (AMD EPYC), summing to 11 min.", "BoltzTraP2, band interpolation and Boltzmann transport (48 atoms, 24 bands, 108 irreducible k-points): 7 s on 4 vCPUs (AMD EPYC).", "Together these used 3.0 vCPU-hours."]}}